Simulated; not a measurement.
{"formula": "BaRuO3", "space_group": "P6_3/mmc", "property": "core-level shift in X-ray photoemission", "of": {"line": "O 1s", "reference": "IrO₂, in space group 136"}, "method": {"name": "r²SCAN without spin–orbit coupling, with a core electron lifted to the Fermi level on one atom in a supercell of 60 atoms, and the valence electrons relaxed (ΔSCF). Our own script subtracts the reference crystal's result", "program": "VASP 6.6.1", "known_error": "Our only tests on magnets were ten lines of Fe, Co, Ni, NiO, Co₃Sn₂S₂, CuBi₂O₄ and VN (to which r²SCAN gives moments), of which divalent Cu's lay 1.5 eV below the measured one, and the others from 0.7 below to 0.4 above, while in ionic oxides without moments most lines were about 1 eV too high."}, "notes": ["The spins were started in the crystal's antiferromagnetic order. The reference, IrO₂, is calculated with no moments allowed, so any shift includes what the moments themselves do.", "The sites of O are numbered as the structure lists them, and a value without a site is the mean over its atoms.", "A positive shift is a higher binding energy than the reference's. The initial-state part is from the level's depth in the ground state, and the screening part is positive where the hole is screened less well than in the reference. Satellites, vibrations and surfaces are left out.", "The level's depth is from the crystal's own cell, and the screening part from two runs of the supercell with the same settings, with the hole and without. There the hole's atom is a species of its own, and the others may have softer PAW files.", "The reference was calculated at its measured structure.", "The remaining notes are on the crystal's structure and ground state.", "Without a U, r²SCAN can turn an insulating oxide or halide with moments into a metal.", "r²SCAN can give a metal moments that are too large, or that the real one lacks, and can choose the wrong order."], "caution": "Some of these results are doubtful; see the notes after them.", "structure": {"cell": {"a": 5.748, "c": 9.539}, "sites": [["Ba", "2a", 0, 0, 0], ["Ba", "2c", "1/3", "2/3", 0.25], ["Ru", "4f", "1/3", "2/3", 0.6152], ["O", "6g", 0.5, 0, 0], ["O", "6h", 0.821, 0.642, 0.25]], "relaxed_in": "r²SCAN", "starting_structure": "a calculated one from the Materials Project"}, "values": {"binding_energy_from_the_fermi_level_eV": 529.13, "binding_energy_shift_eV": -0.87, "initial_state_part_eV": -0.99, "screening_part_eV": 0.12, "binding_energy_from_the_fermi_level_by_site_eV": {"O1": 529.13, "O2": 529.14}, "binding_energy_shift_by_site_eV": {"O1": -0.87, "O2": -0.86}, "initial_state_part_by_site_eV": {"O1": -0.99, "O2": -1.0}, "screening_part_by_site_eV": {"O1": 0.11, "O2": 0.13}, "counted_from": "the Fermi level", "reference_counted_from": "the Fermi level"}, "ground_state": {"method": "r²SCAN", "program": "our DFT code", "energy_above_hull_meV_per_atom": 0, "magnetic_order": "antiferromagnetic"}, "notes_on_the_results": {"notes": ["A magnetic oxide or halide that has no gap here may be a false metal, whose orbitals can rearrange throughout the supercell once the hole lowers the symmetry, and so make the hole too cheap. A cell of 20 atoms gives the same cost within 0.1 eV, which shows no sign of such a rearrangement. It doesn't tell whether the real crystal has a gap.", "The remaining notes are on the crystal's structure and ground state.", "The Ru ions lie on a symmetry axis and, by a rough count from the net moment, may have their d level partly filled, and no run started from a Jahn–Teller distortion that alternates from ion to ion. So r²SCAN could have missed a gap that needs such a distortion, or an order of the orbitals or charges.", "The ground state leaves out spin–orbit coupling, which is strong on Ru, and can change or remove the moments, and with them the order and any gap."]}, "run_times": {"this_property": ["VASP, r²SCAN ground state with its core levels, 2 runs: 61 s (6 atoms, 1,408 k-points) and 12 min (20 atoms, 486 k-points, spin-polarised) on 16 vCPUs (AMD EPYC).", "VASP, r²SCAN ΔSCF core-level binding energy from a ground state and a core-hole run, 5 runs: from 6.0 min (20 atoms, 144 k-points, spin-polarised) to 71 min (60 atoms, 4×4×4 k-mesh, spin-polarised) on 16 vCPUs, summing to 2.7 h.", "Together these used 47 vCPU-hours.", "Its runs, timed or not, include those on its reference."]}}